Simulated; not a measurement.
{"formula": "Na3MnPu2Se6", "space_group": "C2/m", "property": "electric field gradients and quadrupole couplings", "method": {"name": "r²SCAN+rVV10", "program": "dft", "known_error": "In our tests on 74 crystals, none a known magnet or with a U, 83 quadrupole couplings lay typically 10% from the measured ones, but small ones can be far off, and in four salts with nearly degenerate d orbitals Fe's Mössbauer splittings were mostly 1.6 to 3 times too large."}, "notes": ["The gradients are for atoms at rest. Vzz is the tensor's principal value of largest size. A coupling is the size of eQVzz/h, for the isotope's tabulated quadrupole moment Q (Stone, IAEA, INDC(NDS)-0833, 2021). A site's number counts its element's sites in the structure's order.", "Spin–orbit coupling is left out, which can move the gradients at and beside Pu. In our tests it moved some heavy elements' by next to nothing, and Bi's in Bi₂Se₃ by over half.", "The gradients are those of the magnetic state, whose order, uneven filling of the orbitals or slight distortion can give a site a gradient or an asymmetry that the structure's symmetry forbids. Where it makes a site's atoms differ, the largest is given. An NQR line leaves out the hyperfine field of that order, which would split it.", "The remaining notes are on the crystal's structure and ground state.", "A partly filled 5f shell has several states in r²SCAN, and a calculation can end in one that is up to 0.1 eV per atom above the lowest, with another gap and another ranking of the magnetic orders.", "r²SCAN puts the filled 5f levels of plutonium too high and the empty ones too low, which can close a gap, and then makes its magnetic order unreliable.", "Without a U, r²SCAN+rVV10 can turn an insulating sulfide or selenide with moments into a metal, as r²SCAN did GaV₄S₈ in our tests, though most such metals had no gap in HSE06 either.", "r²SCAN+rVV10 can give a metal moments that are too large, or that the real one lacks, and can choose the wrong order."], "caution": "Some of these results are doubtful; see the notes after them.", "values": {"sites": {"Na1": {"Vzz_1e21_V_per_m2": -0.18, "asymmetry": 0.21, "Vzz_axis": "at 45° to its shortest bond (to Se)", "isotope": "23Na", "quadrupole_coupling_size_MHz": 0.461, "highest_NQR_line_MHz": 0.232}, "Na2": {"Vzz_1e21_V_per_m2": -0.19, "asymmetry": 0.12, "Vzz_axis": "along c", "isotope": "23Na", "quadrupole_coupling_size_MHz": 0.478, "highest_NQR_line_MHz": 0.24}, "Mn": {"Vzz_1e21_V_per_m2": 0.49, "asymmetry": 0.23, "isotope": "55Mn", "quadrupole_coupling_size_MHz": 3.88, "highest_NQR_line_MHz": 1.15}, "Pu": {"Vzz_1e21_V_per_m2": null}, "Se1": {"Vzz_1e21_V_per_m2": 4.82, "asymmetry": 0.56}, "Se2": {"Vzz_1e21_V_per_m2": 6.03, "asymmetry": 0.15}}}, "structure": {"cell": {"a": 7.049, "b": 12.314, "c": 7.232, "beta": 109.29}, "sites": [["Na", "2a", 0, 0, 0], ["Na", "4g", 0, 0.3323, 0], ["Mn", "2d", 0, 0.5, 0.5], ["Pu", "4h", 0, 0.1663, 0.5], ["Se", "4i", 0.2515, 0, 0.7319], ["Se", "8j", 0.2365, 0.3395, 0.7275]], "relaxed_in": "r²SCAN+rVV10", "starting_structure": "a calculated one from the Alexandria database"}, "ground_state": {"method": "r²SCAN+rVV10", "program": "dft", "energy_above_hull_meV_per_atom": 10, "magnetic_order": "ferromagnetic", "kind_of_order_is_decided_in_this_method": false}, "notes_on_the_results": {"notes": ["In 10²¹ V/m², Vzz comes out as +23.7 (asymmetry 0.63) at Pu. That isn't given as a value, since the f shell may be partly filled, and this calculation can't be relied on for which of its orbitals are filled.", "At Mn, Se1 and Se2, a coarser mesh of k-points may change the gradient by up to a quarter, or by 0.04 × 10²¹ V/m² where it is small.", "The remaining notes are on the crystal's structure and ground state.", "The ground state's moments on plutonium are the spins alone, without the orbital moments that spin–orbit coupling brings. The real moments on plutonium, and their order, may be quite different, or they may vanish.", "The magnetic order is undecided, since the lowest states are too close to rank with confidence.", "Spin–orbit coupling takes the ground state's density of states at the Fermi level from 0.29 to 0.42 per eV per atom."]}, "run_times": {"this_property": ["r²SCAN+rVV10 single point with electric field gradients, 2 runs (12 atoms, spin-polarised): 2.8 min (288 k-points) and 5.9 min (9×9×9 k-mesh) on 16 vCPUs (Intel Xeon)."]}}